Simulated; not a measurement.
{"formula": "Na2HgSiS4", "space_group": "I-4", "property": "Bader charges", "method": {"name": "r²SCAN+rVV10, with Bader's analysis of the density", "program": "our DFT code", "known_error": "In our tests on over 100 crystals, our DFT code's and VASP's mean charges of an element differed by 0.01 e in the median, and by about 0.3 e at most, in perchlorates, where our DFT code's match a calculation with all the electrons."}, "notes": ["A Bader charge is not an oxidation state: in a salt it's usually smaller, and in an alloy it also counts how the atoms share the space.", "Our own script averages the atoms' charges, and gives any maximum of the density on a bond between two like atoms of a non-metal or metalloid to those atoms.", "The values leave out spin–orbit coupling.", "The remaining notes are on the crystal's structure and ground state.", "The gap in r²SCAN+rVV10 is typically 20 to 30% too narrow, by our tests."], "structure": {"cell": {"a": 6.337, "c": 9.466}, "sites": [["Na", "2a", 0, 0, 0], ["Na", "2c", 0, 0.5, 0.25], ["Hg", "2b", 0, 0, 0.5], ["Si", "2d", 0, 0.5, 0.75], ["S", "8g", 0.1954, 0.2881, 0.6345]], "relaxed_in": "r²SCAN+rVV10", "starting_structure": "a calculated one, made by putting other elements into a structure from the Materials Project or the Crystallography Open Database and relaxing it with the learned potential PET-OMat"}, "values": {"mean_charges_e": {"Na": 0.86, "Hg": 0.58, "Si": 2.71, "S": -1.25}, "mean_basin_volumes_Å3": {"Na": 10.4, "Hg": 24.9, "Si": 5.8, "S": 34.7}}, "ground_state": {"method": "r²SCAN+rVV10", "program": "our DFT code", "energy_above_hull_meV_per_atom": 35, "magnetic_order": "none"}, "notes_on_the_results": {"notes": ["The remaining notes are on the crystal's structure and ground state.", "The crystal's relaxation began in space group C2 with 8 atoms in the primitive cell, and ended within 0.03 Å of the higher symmetry of space group I-4."]}, "run_times": {"this_property": ["Our DFT code, r²SCAN+rVV10 single point with Bader charges (8 atoms, 192 k-points): 45 s on 4 vCPUs (Intel Xeon)."]}}